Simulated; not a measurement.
{"property": "energy of a planar fault", "host": "AlP", "host_structure": "zinc-blende", "fault": "shifted antiphase boundary on (1 1 0)", "series": ["The shifted antiphase boundary on (1 1 0) in zinc-blende crystals", "Planar faults in zinc-blende AlP"], "definition": "The energy is the excess over the perfect crystal, for each unit of the fault's area. The two elements change places across the boundary, and one side is shifted by 1/4[1 -1 2], so that as built no like atoms bond. As it relaxed, its two sides moved 0.4 Å sideways from the ideal structure's.", "method": "r²SCAN, with plane waves and PAW, in a periodic cell of 60 atoms with no vacuum, and two boundaries in its 59 Å. The learned potential PET-MAD relaxed 4 shaken starts, and 4 in cells doubled in the plane. r²SCAN relaxed the ideal structure, the potential's lowest and a shake of the best, with the atoms and the cell's third vector free. No atom was added or removed. The plane waves faded out smoothly about a cutoff of 300 eV, with Gaussian smearing of 0.01 eV, and energies are taken to zero width. It was relaxed on 7×5×1 k-points, and its energy is on 12×9×1. The DFT code's search for lower electronic states ran on each final structure, and included magnetic ones. HSE06, PBEsol and LDA repeated it as single points on r²SCAN's structures, at 300, 300 and 300 eV. The structures were scaled by 0.998 for PBEsol and 0.992 for LDA, which brings the pure host to that functional's own volume. HSE06 took the coarser mesh, and its energies add r²SCAN's change from that to the finer one. TASK gave band edges alone. There is no spin–orbit coupling, and no vibration or temperature. Neighbours are listed out to 2.89 Å, or to 1.22 times the nearest one's distance if that is more.", "known_errors": "Boundaries of this sort haven't been checked against measurements. Cells half as long again moved 14 faults' energies by 1.2 mJ/m² (0.5%) on average, and at most by 9 (2.5%). A search with about three times the starts changed none of 19 boundaries drawn at random.", "fault_energy_mJ_per_m2": {"r2SCAN": 688, "HSE06": 675, "PBEsol": 646, "LDA": 683}, "agreement": "The methods agree on the sign. They span 42, or 6% of their mean size.", "band_edges": {"about": "These are one-electron levels of the repeated cell, with no exciton. Each shift is from the perfect crystal's edge, aligned by the atoms' potentials midway between faults, and a narrowing over the gap means that the bands overlap. r²SCAN looked for the edges at the crystal's valleys and along lines of the plane's zone, and the other functionals took its best k-points, which are in the cell's first two reciprocal vectors. A share is a level's within 4 Å of a fault's middle, where 27% of the atoms lie. A level that the fault binds weakly or repels depends on the faults' spacing. A shift away from the gap comes from the repetition, and a lone fault has none. Against 12 measured falls of an exciton's energy at stacking faults, HSE06's narrowing had a median error of 23% (0.03 eV). It was within 15% for six of seven faults in 4H-SiC and 78% too large for the (4,1) fault, and 31 to 52% too small in GaN, ZnO and GaAs. Other boundaries' levels weren't checked. Cells half as long again moved five narrowings by 0.02 eV (14%) on average, and more than doubled 3C-SiC's, which is polar.", "HSE06": {"perfect_gap_eV": 2.281, "narrowing_eV": 0.181, "last_filled_level": {"shift_eV": 0.217, "share_near_a_fault": 0.95, "k_in_the_plane": [0.0, 0.0]}, "first_empty_level": {"shift_eV": 0.036, "share_near_a_fault": 0.2, "k_in_the_plane": [0.0, 0.0]}}, "r2SCAN": {"perfect_gap_eV": 1.925, "narrowing_eV": 0.174, "last_filled_level": {"shift_eV": 0.207, "share_near_a_fault": 0.95, "k_in_the_plane": [0.0, 0.0]}, "first_empty_level": {"shift_eV": 0.033, "share_near_a_fault": 0.2, "k_in_the_plane": [0.0, 0.0]}}, "TASK": {"perfect_gap_eV": 2.48, "narrowing_eV": 0.18, "last_filled_level": {"shift_eV": 0.216, "share_near_a_fault": 0.95, "k_in_the_plane": [0.0, 0.0]}, "first_empty_level": {"shift_eV": 0.036, "share_near_a_fault": 0.19, "k_in_the_plane": [0.0, 0.0]}}, "agreement_on_the_narrowing": "The methods agree on the sign. They span 0.007, or 4% of their mean size."}, "at_the_fault_r2SCAN": {"energy_for_each_cell_of_the_plane_meV": 911.2, "area_of_that_cell_ang2": 21.22, "on_the_coarser_mesh_mJ_per_m2": 688, "expansion_along_the_normal_ang": 0.273, "nearest_inequivalent_atoms": [{"element": "Al", "height_ang": -4.99, "neighbours_ang": "4 P at 2.370", "bader_charge_e": 2.21}, {"element": "P", "height_ang": -4.97, "neighbours_ang": "2 Al at 2.369, 2 Al at 2.375", "bader_charge_e": -2.21}, {"element": "P", "height_ang": -3.07, "neighbours_ang": "1 Al at 2.345, 2 Al at 2.351, 1 Al at 2.371", "bader_charge_e": -2.23}, {"element": "Al", "height_ang": -3.05, "neighbours_ang": "1 P at 2.345, 2 P at 2.351, 1 P at 2.375", "bader_charge_e": 2.23}, {"element": "Al", "height_ang": -1.2, "neighbours_ang": "1 P at 2.345, 2 P at 2.369, 1 P at 2.392", "bader_charge_e": 2.21}, {"element": "P", "height_ang": -1.14, "neighbours_ang": "1 Al at 2.345, 2 Al at 2.369, 1 Al at 2.392", "bader_charge_e": -2.21}]}, "starts_on_the_coarser_mesh_r2SCAN": [{"start": "the ideal structure", "atoms": 60, "energy_mJ_per_m2": 688, "sideways_move_from_the_ideal_ang": 0.43, "ended": "as the one given"}, {"start": "the potential's lowest", "atoms": 60, "energy_mJ_per_m2": 688, "sideways_move_from_the_ideal_ang": 0.44}, {"start": "a shake of the best", "atoms": 60, "energy_mJ_per_m2": 688, "sideways_move_from_the_ideal_ang": 0.44}], "perfect_crystal_r2SCAN": {"space_group": "F-43m (216)", "unstrained_cell_to_which_the_indices_refer": {"a_ang": 5.478, "b_ang": 5.478, "c_ang": 5.478, "alpha": 90.0, "beta": 90.0, "gamma": 90.0}, "bulk_modulus_at_fixed_shape_and_sites_GPa": 90, "unstrained_gap_eV": 1.92, "atoms": [{"element": "Al", "neighbours_ang": "4 P at 2.372", "bader_charge_e": 2.21}, {"element": "P", "neighbours_ang": "4 Al at 2.372", "bader_charge_e": -2.21}]}, "structure_r2SCAN": {"space_group": "Pmmn (59)", "cell_ang": [[3.874, 0.0, 0.0], [0.0, 5.478, 0.0], [0.0, 0.0, 58.652]], "atoms_ang": ["Al 1.937 2.957 0.686", "P 0.000 4.326 0.686", "Al 0.000 0.217 2.624", "P 1.937 1.587 2.622", "Al 1.937 2.956 4.558", "P 0.000 4.326 4.561", "Al 0.000 0.217 6.499", "P 1.937 1.587 6.494", "Al 1.937 2.961 8.425", "P 0.000 4.326 8.438", "Al 0.000 0.236 10.364", "P 1.937 1.568 10.344", "Al 1.937 2.985 12.212", "P 0.000 4.349 12.270", "P 1.937 2.499 14.554", "Al 0.000 3.862 14.612", "P 0.000 -0.199 16.480", "Al 1.937 1.133 16.460", "P 1.937 2.522 18.386", "Al 0.000 3.886 18.399", "P 0.000 -0.217 20.331", "Al 1.937 1.152 20.325", "P 1.937 2.522 22.263", "Al 0.000 3.891 22.266", "P 0.000 -0.217 24.202", "Al 1.937 1.152 24.201", "P 1.937 2.522 26.138", "Al 0.000 3.891 26.139", "P 0.000 -0.217 28.075", "Al 1.937 1.152 28.075", "P 1.937 2.522 30.012", "Al 0.000 3.891 30.012", "P 0.000 -0.217 31.948", "Al 1.937 1.152 31.950", "P 1.937 2.522 33.887", "Al 0.000 3.891 33.884", "P 0.000 -0.217 35.820", "Al 1.937 1.152 35.825", "P 1.937 2.522 37.764", "Al 0.000 3.886 37.751", "P 0.000 -0.199 39.670", "Al 1.937 1.133 39.691", "P 1.937 2.499 41.597", "Al 0.000 3.862 41.538", "Al 1.937 2.985 43.938", "P 0.000 4.349 43.880", "Al 0.000 0.236 45.786", "P 1.937 1.568 45.807", "Al 1.937 2.961 47.725", "P 0.000 4.326 47.713", "Al 0.000 0.217 49.651", "P 1.937 1.587 49.657", "Al 1.937 2.956 51.593", "P 0.000 4.326 51.589", "Al 0.000 0.217 53.527", "P 1.937 1.587 53.529", "Al 1.937 2.957 55.465", "P 0.000 4.326 55.464", "Al 0.000 0.217 57.401", "P 1.937 1.587 57.401"]}, "run_times": ["r²SCAN relaxation of the perfect crystal, in the DFT code (2 atoms): 7 s on 8 vCPUs (AMD EPYC).", "a search of a boundary's structures on the learned potential PET-MAD (60 atoms): 51 s on 16 vCPUs (AMD EPYC).", "r²SCAN relaxation of a fault, with single points of it and of the perfect crystal, in the DFT code (60 atoms): 279 s on 16 vCPUs (AMD EPYC).", "HSE06 single points on r²SCAN's structures, in the DFT code (60 atoms): 348 s on 16 vCPUs (Intel Xeon 6975P-C).", "PBEsol search for the perfect crystal's volume, in the DFT code (2 atoms): 6 s on 8 vCPUs (Intel Xeon).", "PBEsol single points on r²SCAN's structures, in the DFT code (60 atoms): 65 s on 16 vCPUs (AMD EPYC).", "LDA search for the perfect crystal's volume, in the DFT code (2 atoms): 8 s on 8 vCPUs (Intel Xeon).", "LDA single points on r²SCAN's structures, in the DFT code (60 atoms): 60 s on 16 vCPUs (AMD EPYC).", "TASK single points on r²SCAN's structures, in the DFT code (60 atoms): 295 s on 16 vCPUs (Intel Xeon 6975P-C)."]}